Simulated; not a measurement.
{"formula": "GdV0.25Ti0.75O3", "space_group": "Pnma", "property": "random alloy", "of": {"alloy": "GdV1-xTixO3", "x": 0.75}, "method": {"name": "r²SCAN+U (U = 1.4 eV on Ti and 1 eV on V) on a special quasirandom cell of 80 atoms, at 0 K and without the entropy of mixing; the gap is HSE06's without spin–orbit coupling, from that cell's highest filled level to its lowest empty one", "program": "The DFT code, and icet 4.0 for the arrangement", "known_error": "In our tests on seven magnetic oxides of Ti or V, HSE06's gap was 0.9 to 2.2 eV wider than the measured one."}, "notes": ["The gap is that of one small arrangement, whose outermost levels may lie on a few atoms, so it can differ in a larger cell.", "In our tests two codes' mixing energies differed by up to 1.3 meV per atom, which here would be 0.03 eV in the interaction parameter.", "HSE06 can hold up the moments of an open d shell, and open a false gap in a compound that is really a metal, or make a real gap far too wide.", "r²SCAN+U can choose the wrong magnetic order for an end member, or give one to a crystal that really has none.", "The cell holds only 4 V atoms, so it is a rough stand-in for a random alloy.", "The distances are means over each shared site's 6 nearest atoms.", "The formation energy is relative to ferromagnetic hcp Gd, Ti's fitted energy, V's fitted energy and O₂'s fitted energy."], "caution": "Some of these results are doubtful; see the notes after them.", "structure": {"cell": {"a": 5.675, "b": 7.74, "c": 5.376}, "sites": [["Gd", "4c", 0.0676, 0.25, 0.4823], [{"V": 0.25, "Ti": 0.75}, "4a", 0, 0, 0], ["O", "4c", 0.4622, 0.25, 0.6105], ["O", "8d", 0.1976, 0.556, 0.6925]], "relaxed_in": "r²SCAN+U", "starting_structure": "one between the relaxed GdVO3 and GdTiO3, both begun in the structure of GdVO3, which is a calculated one from the Materials Project"}, "values": {"band_gap_eV": 1.18, "mixing_energy_meV_per_atom": -3.9, "interaction_parameter_eV_per_shared_site": -0.104, "formation_energy_eV_per_atom": -3.474, "net_spin_moment_μB_per_atom": 1.15, "mean_sizes_of_spin_moments_in_atomic_spheres_μB": {"Gd": 6.82, "Ti": 0.48, "V": 2.04}, "density_g_per_cm3": 7.14, "volume_Å3_per_atom": 11.81, "volume_above_vegards_law_percent": 0.2, "mean_nearest_neighbour_distances_Å": {"V–O": 2.1, "Ti–O": 2.03}}, "ground_state": {"method": "r²SCAN+U", "program": "dft", "energy_above_hull_meV_per_atom": 0}, "notes_on_the_results": {"notes": ["The cell's spins were started in the ferrimagnetic order that was found for GdTiO3, but any on V as they lie in GdVO3, with its ions' orbitals filled as in the end members. No other start was tried, so a lower state may exist, and a real alloy's spins may be disordered. The mixing energy is taken from each end member's own lowest state, which for GdVO3 is ferrimagnetic.", "Of its spins, 8 of the 8 on Ti and 4 of the 4 on V ended against the net moment, and none had turned over.", "The structure is the supercell's average, in GdVO3's symmetry, and the atoms lie up to 0.11 Å from its sites. A learned potential took the relaxation's first steps, and DFT finished it.", "The lowest calculated mixture of competing phases rests on the fitted energy of V, with which that metal's compounds are usually off by 0.1 eV for each of its atoms, and seldom by over 0.3. Alloys and other metal-rich compounds of V are left out in r²SCAN+U, and one of them might lower the mixture."]}, "run_times": {"this_property": ["r²SCAN+U single point, 12 runs (20 atoms, spin-polarised): from 8 s (24 k-points, light settings) to 2.1 min (180 k-points) on 4 vCPUs, summing to 13 min.", "r²SCAN+U single point, 33 runs (spin-polarised, light settings): from 15 s to 1.8 min (both of those: 20 atoms, 90 k-points) on 16 vCPUs, summing to 22 min.", "r²SCAN+U search for the lowest filling of the orbitals, 4 runs (20 atoms, 18 k-points, spin-polarised, light settings): 24 s to 13 min each on 4 vCPUs, summing to 16 min.", "r²SCAN+U relaxation, 2 runs (20 atoms, spin-polarised): 80 s (36 k-points, 9 steps) and 5.1 min (180 k-points, 5 steps) on 4 vCPUs (Intel Xeon).", "r²SCAN+U relaxation (20 atoms, 90 k-points, spin-polarised, 4 steps): 23 s on 16 vCPUs (AMD EPYC).", "r²SCAN+U single point with band energies (20 atoms, 180 k-points, bands at 117 k-points, spin-polarised): 4 s on one H100 GPU.", "r²SCAN+U single point with band energies (20 atoms, 180 k-points, bands at 42 k-points, spin-polarised): 88 s on 4 vCPUs (Intel Xeon Platinum 8488C).", "The learned potential PET-OMat, first guess at the structure, which DFT may not use (20 atoms): 10 s on 4 vCPUs (AMD EPYC).", "r²SCAN+U single point, 26 runs (20 atoms, spin-polarised): from 12 s (24 k-points, light settings) to 37 s (36 k-points, light settings) on 4 vCPUs (AMD EPYC), summing to 11 min.", "r²SCAN+U single point, 20 runs (spin-polarised): from 6 s (20 atoms, 36 k-points, light settings) to 8.8 min (80 atoms, 48 k-points) on 16 vCPUs (AMD EPYC), summing to 13 min.", "r²SCAN+U relaxation, 3 runs (spin-polarised): from 17 s (20 atoms, 36 k-points, 5 steps) to 14 min (80 atoms, 3×3×3 k-mesh, 5 steps) on 16 vCPUs (AMD EPYC), summing to 14 min.", "r²SCAN+U single point with band energies, 6 runs (spin-polarised): from 18 s (20 atoms, 180 k-points, bands at 14 k-points) to 18 min (80 atoms, 48 k-points, bands at 60 k-points) on 16 vCPUs (AMD EPYC), summing to 48 min.", "The learned potential PET-OMat, relaxations of the shaken end members, with the choice of their supercell (80 atoms): 36 s on 4 vCPUs (AMD EPYC).", "icet and the learned potential PET-OMat, search for a special quasirandom structure, and its relaxation to start DFT from (80 atoms): 44 s on 4 vCPUs (AMD EPYC).", "r²SCAN+U relaxation, unconverged, 2 runs (80 atoms, 3×3×3 k-mesh, spin-polarised, 6 steps): 26 to 28 min each on 16 vCPUs (AMD EPYC).", "HSE06 single point with band energies (80 atoms, 8 k-points, bands at 3 k-points, spin-polarised): 6.0 min on 32 vCPUs (Intel Xeon).", "Together these used 47 vCPU-hours and 4 s of an H100.", "Its runs, timed or not, include those on its pure end members."]}}